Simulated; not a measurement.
{"formula": "FeNbO3F", "space_group": "P2_1/m", "property": "orbital make-up of the electronic states", "method": {"name": "r²SCAN+U (U = 2.5 eV on Fe), with Löwdin's projections of the states", "program": "our DFT code", "known_error": "In our tests on eleven compounds of Cr to Ni, VASP's U, which acts on other orbitals than our DFT code's, gave the d states 1 to 9 points more of the valence edge, in one made the lowest empty state another band's, and moved the d states' centre up by up to 0.4 eV and the anion's p down by up to 0.6 in the five where those were compared, while another choice of orbitals often changes a share by 10 to 60% of itself."}, "notes": ["Our DFT code projects the states on free atoms' orbitals, made orthogonal by Löwdin's method, and our own script averages over energy, so counts and shares are approximate.", "A shell's centre is the mean energy of the middle 80% of its filled states, over all its element's atoms, and its marks are the means around their 10% and 90% points. Its count includes its share of the bonds, so a formally empty shell has one too.", "What a shell has below the lowest energy that is counted, as in the 2s bands of N, O and F, is left out, so its count can be short.", "Energies are from the valence-band top, and states are counted down to −12 eV. A shell may have gaps between its marks, so its centre is a mean and needn't be a level. Weight in a distant band can pull a mark far out, and the centre too.", "The U lowers the filled states of the shell that it acts on and raises the empty ones, so these figures depend on its size.", "The shares of the highest filled and the lowest empty state are means over any states that are degenerate with them. Those within 0.3 eV can differ, since a flatter band nearby can outweigh that state.", "The rest of the states lies in shells that aren't named, such as most elements' outer s, or in no orbital, as between the atoms. Most metals' empty p shells aren't projected on, so their neighbours' counts and shares take in part of that weight.", "The remaining notes are on the crystal's structure and ground state.", "In our tests on oxides, the gap in r²SCAN with a U missed measured ones by 0.5 eV on average, and was about as often too wide as too narrow.", "r²SCAN+U can choose the wrong magnetic order, or give one to a crystal that really has none."], "caution": "The crystal's structure or ground state is in some doubt; see the notes after the results.", "values": {"filled_shells": {"Fe 3d": {"electrons_per_atom": 6.1, "centre_eV": -3.18, "lower_mark_eV": -5.9, "upper_mark_eV": -0.2}, "Nb 4d": {"electrons_per_atom": 2.5, "centre_eV": -5.18, "lower_mark_eV": -6.7, "upper_mark_eV": -2.9}, "O 2p": {"electrons_per_atom": 4.9, "centre_eV": -3.9, "lower_mark_eV": -6.3, "upper_mark_eV": -2.2}, "F 2p": {"electrons_per_atom": 5.7, "centre_eV": -4.88, "lower_mark_eV": -6.4, "upper_mark_eV": -3.0}}, "shares_within_0.3_eV_of_the_valence_band_top_percent": {"Fe 3d": 94, "O 2p": 3, "F 2p": 1, "Nb 4d": 1, "the rest": 2}, "shares_within_0.3_eV_of_the_conduction_band_bottom_percent": {"Nb 4d": 73, "O 2p": 12, "Fe 3d": 10, "F 2p": 2, "the rest": 3}, "shares_of_the_highest_filled_state_percent": {"Fe 3d": 93, "O 2p": 4, "F 2p": 1, "the rest": 2}, "shares_of_the_lowest_empty_state_percent": {"Nb 4d": 75, "Fe 3d": 11, "O 2p": 10, "F 2p": 2, "the rest": 2}}, "structure": {"cell": {"a": 6.462, "b": 3.692, "c": 6.758, "beta": 111.6}, "sites": [["Fe", "2e", 0.1399, 0.25, 0.1978], ["Nb", "2e", 0.3297, 0.25, 0.78], ["O", "2e", 0.0936, 0.25, 0.8852], ["O", "2e", 0.1884, 0.25, 0.4995], ["O", "2e", 0.581, 0.25, 0.1406], ["F", "2e", 0.6473, 0.25, 0.7534]], "relaxed_in": "r²SCAN+U (U = 2.5 eV on Fe)", "starting_structure": "a calculated one from the Open Quantum Materials Database"}, "ground_state": {"method": "r²SCAN+U", "program": "our DFT code", "energy_above_hull_meV_per_atom": 26, "magnetic_order": "antiferromagnetic"}, "notes_on_the_results": {"notes": ["The remaining notes are on the crystal's structure and ground state.", "The crystal's relaxation began in space group P-1 with 12 atoms in the primitive cell, and ended within 0.03 Å of the higher symmetry of space group P2_1/m.", "The electrons with a U may settle in several states, and this is the lowest that a search found in this cell."]}, "run_times": {"this_property": ["Our DFT code, r²SCAN+U single point with density of states (24 atoms, 84 k-points, 600-point k-mesh for the density of states, spin-polarised): 3.9 min on 16 vCPUs (AMD EPYC)."]}}